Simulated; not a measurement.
{"material": "monolayer WSi₂N₄ on NbSe₂", "family": "contacts to monolayer semiconductors", "design": {"channel": "WSi2N4", "contact": "NbSe2", "face": null}, "system": "monolayer WSi₂N₄ on NbSe₂", "channel": "WSi₂N₄", "contact": "NbSe₂", "contact_structure": "2H", "contact_face": "(0001)", "method": "One unstrained sheet on a slab of the contact, relaxed in r²SCAN+rVV10 by our DFT code, with 0.1 eV of Gaussian smearing, from a structure that the learned potential PET-MAD had chosen and relaxed. The free sheet's HSE06 band edges, with spin–orbit shifts from r²SCAN in VASP, are placed by the electrostatic potential at the sheet's innermost atoms. The values are the cells' weighted mean.", "check_against_measurements": {"summary": "Against published spectra of 18 monolayers on clean conductors (such as those of Bruix et al.), hole barriers were 0.20 eV off (root mean square, and 0.64 at worst), and the change from one channel to another 0.13 eV off, while three monolayer transistors' electron barriers (Xing et al. and Liu et al.) were 0.16 to 0.63 eV under the calculated ones. The change from one contact to another is much less sure: in those spectra it was 0.23 eV off, no better than predicting no change (0.20), and in devices, mostly of thicker flakes that were calculated as one sheet, it was 0.34 eV off against 0.42, a gain that rests on one laboratory's series, with only 5 of 14 large calculated changes measured at half their size or more. One more measured contact gave no result, as its relaxation didn't settle. A later comparison, with one spectrum each of MoSSe, WSSe, PtTe₂, phosphorene, arsenene and PbI₂ (such as that of Sakano et al.), was worse: their hole barriers were 0.38 eV off (0.73 for phosphorene), and a change of channel 0.41 eV, against 0.73 for predicting none. Beyond those, only the dichalcogenides of Mo and W, PtSe₂, InSe and GaSe were compared. The other properties, the metallic compounds and most of the other contacts weren't.", "properties": {"electron barrier": {"bar": "missed, with an error of 0.23 eV in a change of contact in spectra, against 0.20 for predicting no change, though it met the bar in devices and, over all the spectra, for a change of channel", "least_change_taken_as_resolved": "0.45 eV"}, "hole barrier": {"bar": "missed, with an error of 0.23 eV in a change of contact in spectra, against 0.20 for predicting no change, though it met the bar in devices and, over all the spectra, for a change of channel", "least_change_taken_as_resolved": "0.45 eV"}}, "failed": {"a barrier's change between two contacts, against spectra": "an error in a change of 0.23 eV, against a bar of 0.40 and 0.20 for predicting no change, though it beat that against devices"}}, "limits": "This is an ideal, clean and static contact to an undoped sheet, unlike a metal that is evaporated straight onto one. The free sheet's edges are moved rigidly, which leaves out the contact's screening of the gap and the mixing of their states. Barriers read from transistors can be far lower. Only pure Fe, Co and Ni have spin, and no charge density wave is looked for. The sheet can shift one thin slab's work function by up to about 0.3 eV.", "definitions": "The electron barrier is the sheet's conduction edge less the Fermi level, and the hole barrier the Fermi level less its valence edge. The spacing is between the two facing planes of atoms. The work of separation parts the two without letting either relax.", "free_sheet": {"structure": "MoSi₂N₄ type (α₁)", "lattice_A": [2.892, 2.892], "ionisation_energy_eV": 5.548, "electron_affinity_eV": 2.854}, "values": {"electron_barrier_eV": 2.337, "hole_barrier_eV": 0.357, "work_function_of_slab_underside_eV": 5.788, "vacuum_level_change_on_adding_sheet_eV": -0.601, "rigid_work_of_separation_J_per_m2": 0.309, "spacing_between_outer_planes_A": 3.362}, "cells": [{"contact_thickness": "2 layers", "contact_strains": [0.0027, 0.0027], "area_A2": 94.15, "weight": 1, "values": {"electron_barrier_eV": 2.337, "hole_barrier_eV": 0.357, "work_function_of_slab_underside_eV": 5.788, "vacuum_level_change_on_adding_sheet_eV": -0.601, "rigid_work_of_separation_J_per_m2": 0.309, "spacing_between_outer_planes_A": 3.362}, "largest_force_eV_per_A": 0.038, "structure_from_learned_potential": {"cell_A": [[-2.892, 10.018, 0.0], [-7.23, -7.513, 0.0], [0.0, 0.0, 34.061]], "symbols": ["W", "N", "Si", "N", "N", "Si", "N", "W", "N", "Si", "N", "N", "Si", "N", "W", "N", "Si", "N", "N", "Si", "N", "W", "N", "Si", "N", "N", "Si", "N", "W", "N", "Si", "N", "N", "Si", "N", "W", "N", "Si", "N", "N", "Si", "N", "W", "N", "Si", "N", "N", "Si", "N", "W", "N", "Si", "N", "N", "Si", "N", "W", "N", "Si", "N", "N", "Si", "N", "W", "N", "Si", "N", "N", "Si", "N", "W", "N", "Si", "N", "N", "Si", "N", "W", "N", "Si", "N", "N", "Si", "N", "W", "N", "Si", "N", "N", "Si", "N", "Se", "Se", "Se", "Se", "Se", "Se", "Se", "Se", "Se", "Nb", "Nb", "Nb", "Nb", "Nb", "Nb", "Nb", "Nb", "Nb", "Se", "Se", "Se", "Se", "Se", "Se", "Se", "Se", "Se", "Se", "Se", "Se", "Se", "Se", "Se", "Se", "Se", "Se", "Nb", "Nb", "Nb", "Nb", "Nb", "Nb", "Nb", "Nb", "Nb", "Se", "Se", "Se", "Se", "Se", "Se", "Se", "Se", "Se"], "positions_A": [[-9.161, 0.956, 23.557], [-9.161, 2.625, 24.825], [-9.161, 2.623, 26.55], [-7.715, 1.788, 27.059], [-9.162, 2.625, 22.287], [-9.164, 2.625, 20.551], [-7.719, 1.791, 20.066], [-10.607, 3.46, 23.554], [-10.606, 5.129, 24.824], [-10.607, 5.127, 26.549], [-9.161, 4.293, 27.058], [-10.607, 5.13, 22.284], [-10.606, 5.131, 20.548], [-9.163, 4.294, 20.058], [-12.052, 5.963, 23.555], [-12.053, 7.633, 24.827], [-12.053, 7.631, 26.552], [-10.606, 6.797, 27.059], [-12.051, 7.633, 22.292], [-12.048, 7.633, 20.56], [-10.603, 6.804, 20.065], [-7.715, 3.46, 23.551], [-7.715, 5.129, 24.822], [-7.715, 5.127, 26.548], [-6.27, 4.293, 27.058], [-7.714, 5.129, 22.28], [-7.713, 5.128, 20.54], [-6.265, 4.291, 20.059], [-9.16, 5.964, 23.55], [-9.161, 7.633, 24.824], [-9.161, 7.631, 26.55], [-7.715, 6.797, 27.058], [-9.159, 7.635, 22.285], [-9.156, 7.637, 20.549], [-7.711, 6.801, 20.058], [-10.605, 8.468, 23.556], [-10.607, 10.138, 24.827], [-10.607, 10.136, 26.552], [-9.161, 9.301, 27.059], [-10.606, 10.139, 22.292], [-10.606, 10.141, 20.56], [-9.161, 9.31, 20.066], [-6.269, 5.963, 23.552], [-6.27, 7.633, 24.824], [-6.27, 7.631, 26.55], [-4.823, 6.797, 27.06], [-6.268, 7.633, 22.286], [-6.265, 7.632, 20.55], [-4.818, 6.793, 20.069], [-7.714, 8.468, 23.553], [-7.715, 10.138, 24.825], [-7.715, 10.136, 26.551], [-6.269, 9.301, 27.059], [-7.714, 10.138, 22.287], [-7.712, 10.139, 20.552], [-6.268, 9.302, 20.062], [-9.16, 10.973, 23.556], [-9.162, 12.643, 24.824], [-9.162, 12.64, 26.55], [-7.715, 11.806, 27.059], [-9.16, 12.641, 22.286], [-9.16, 12.641, 20.55], [-7.713, 11.808, 20.061], [-3.377, 5.963, 23.557], [-3.378, 7.633, 24.827], [-3.378, 7.631, 26.552], [-1.931, 6.797, 27.061], [-3.378, 7.633, 22.294], [-3.377, 7.631, 20.562], [-1.929, 6.8, 20.08], [-4.824, 8.468, 23.556], [-4.823, 10.138, 24.826], [-4.823, 10.136, 26.551], [-3.377, 9.302, 27.06], [-4.824, 10.138, 22.288], [-4.824, 10.137, 20.553], [-3.38, 9.298, 20.069], [-6.269, 10.972, 23.555], [-6.269, 12.642, 24.826], [-6.27, 12.64, 26.551], [-4.823, 11.806, 27.059], [-6.269, 12.641, 22.288], [-6.266, 12.64, 20.554], [-4.822, 11.806, 20.062], [-7.715, 13.476, 23.554], [-7.716, 15.146, 24.825], [-7.716, 15.145, 26.55], [-6.269, 14.31, 27.06], [-7.714, 15.144, 22.288], [-7.711, 15.141, 20.553], [-6.261, 14.311, 20.069], [-1.928, 6.685, 16.681], [-4.345, 4.186, 16.683], [-0.966, 3.338, 16.692], [-6.737, 1.678, 16.684], [-3.374, 0.844, 16.684], [0.01, 0.014, 16.686], [-5.785, -1.669, 16.692], [-5.309, 7.532, 16.687], [-7.711, 5.016, 16.695], [-2.41, 4.728, 15.028], [-4.816, 2.232, 15.019], [-1.445, 1.397, 15.024], [-7.222, -0.275, 15.027], [-3.862, -1.106, 15.024], [-3.376, 8.082, 15.028], [-6.264, -3.617, 15.031], [-5.792, 5.575, 15.028], [-8.187, 3.071, 15.026], [-1.931, 6.682, 13.372], [-4.342, 4.183, 13.366], [-0.966, 3.342, 13.366], [-6.749, 1.672, 13.364], [-3.375, 0.838, 13.362], [0.001, 0.004, 13.366], [-5.789, -1.67, 13.365], [-5.305, 7.521, 13.366], [-7.715, 5.014, 13.364], [-7.712, -2.226, 10.319], [-2.892, 2.783, 10.319], [-6.748, -5.565, 10.319], [-5.302, 0.278, 10.319], [-1.928, -0.556, 10.319], [-8.676, 1.113, 10.319], [-4.338, -3.061, 10.319], [-3.856, 6.122, 10.319], [-6.266, 3.618, 10.319], [-2.41, 4.731, 8.667], [-4.82, 2.226, 8.667], [-1.446, 1.391, 8.667], [-7.23, -0.278, 8.667], [-3.856, -1.113, 8.667], [-3.374, 8.07, 8.667], [-6.266, -3.618, 8.667], [-5.784, 5.565, 8.667], [-8.194, 3.061, 8.667], [-7.712, -2.226, 7.0], [-2.892, 2.783, 7.0], [-6.748, -5.565, 7.0], [-5.302, 0.278, 7.0], [-1.928, -0.556, 7.0], [-8.676, 1.113, 7.0], [-4.338, -3.061, 7.0], [-3.856, 6.122, 7.0], [-6.266, 3.618, 7.0]]}, "structure_after_dft": {"cell_A": [[-2.892, 10.018, 0.0], [-7.23, -7.513, 0.0], [0.0, 0.0, 34.061]], "symbols": ["W", "N", "Si", "N", "N", "Si", "N", "W", "N", "Si", "N", "N", "Si", "N", "W", "N", "Si", "N", "N", "Si", "N", "W", "N", "Si", "N", "N", "Si", "N", "W", "N", "Si", "N", "N", "Si", "N", "W", "N", "Si", "N", "N", "Si", "N", "W", "N", "Si", "N", "N", "Si", "N", "W", "N", "Si", "N", "N", "Si", "N", "W", "N", "Si", "N", "N", "Si", "N", "W", "N", "Si", "N", "N", "Si", "N", "W", "N", "Si", "N", "N", "Si", "N", "W", "N", "Si", "N", "N", "Si", "N", "W", "N", "Si", "N", "N", "Si", "N", "Se", "Se", "Se", "Se", "Se", "Se", "Se", "Se", "Se", "Nb", "Nb", "Nb", "Nb", "Nb", "Nb", "Nb", "Nb", "Nb", "Se", "Se", "Se", "Se", "Se", "Se", "Se", "Se", "Se", "Se", "Se", "Se", "Se", "Se", "Se", "Se", "Se", "Se", "Nb", "Nb", "Nb", "Nb", "Nb", "Nb", "Nb", "Nb", "Nb", "Se", "Se", "Se", "Se", "Se", "Se", "Se", "Se", "Se"], "positions_A": [[-9.171, 0.944, 23.553], [-9.17, 2.615, 24.801], [-9.17, 2.614, 26.535], [-7.724, 1.779, 27.029], [-9.172, 2.614, 22.302], [-9.174, 2.613, 20.565], [-7.729, 1.779, 20.083], [-10.617, 3.449, 23.55], [-10.616, 5.118, 24.8], [-10.616, 5.118, 26.534], [-9.17, 4.283, 27.028], [-10.617, 5.118, 22.3], [-10.616, 5.119, 20.562], [-9.172, 4.282, 20.074], [-12.062, 5.952, 23.551], [-12.062, 7.622, 24.802], [-12.062, 7.622, 26.536], [-10.616, 6.787, 27.028], [-12.061, 7.622, 22.306], [-12.06, 7.623, 20.57], [-10.614, 6.791, 20.081], [-7.725, 3.449, 23.549], [-7.724, 5.118, 24.799], [-7.724, 5.118, 26.533], [-6.279, 4.283, 27.028], [-7.724, 5.118, 22.297], [-7.724, 5.117, 20.558], [-6.277, 4.282, 20.074], [-9.17, 5.953, 23.548], [-9.169, 7.622, 24.8], [-9.17, 7.622, 26.534], [-7.724, 6.787, 27.028], [-9.169, 7.623, 22.301], [-9.169, 7.625, 20.563], [-7.724, 6.788, 20.074], [-10.616, 8.457, 23.552], [-10.616, 10.127, 24.802], [-10.616, 10.127, 26.536], [-9.17, 9.292, 27.029], [-10.616, 10.128, 22.306], [-10.617, 10.129, 20.57], [-9.172, 9.296, 20.081], [-6.279, 5.952, 23.549], [-6.279, 7.622, 24.8], [-6.279, 7.622, 26.534], [-4.833, 6.787, 27.029], [-6.278, 7.622, 22.3], [-6.277, 7.621, 20.561], [-4.83, 6.784, 20.083], [-7.724, 8.457, 23.55], [-7.724, 10.127, 24.8], [-7.724, 10.127, 26.534], [-6.278, 9.292, 27.028], [-7.724, 10.128, 22.3], [-7.724, 10.128, 20.563], [-6.28, 9.291, 20.075], [-9.17, 10.962, 23.551], [-9.171, 12.632, 24.8], [-9.17, 12.631, 26.534], [-7.725, 11.796, 27.028], [-9.17, 12.631, 22.3], [-9.171, 12.631, 20.562], [-7.724, 11.797, 20.074], [-3.387, 5.952, 23.552], [-3.387, 7.622, 24.802], [-3.387, 7.622, 26.536], [-1.941, 6.788, 27.03], [-3.387, 7.622, 22.306], [-3.388, 7.62, 20.571], [-1.941, 6.788, 20.093], [-4.833, 8.457, 23.551], [-4.833, 10.127, 24.801], [-4.833, 10.127, 26.535], [-3.387, 9.292, 27.029], [-4.834, 10.127, 22.301], [-4.834, 10.126, 20.564], [-3.39, 9.288, 20.085], [-6.279, 10.962, 23.55], [-6.279, 12.631, 24.8], [-6.279, 12.631, 26.534], [-4.832, 11.797, 27.028], [-6.278, 12.63, 22.3], [-6.277, 12.631, 20.563], [-4.832, 11.795, 20.075], [-7.724, 13.465, 23.55], [-7.725, 15.135, 24.8], [-7.725, 15.135, 26.534], [-6.279, 14.301, 27.029], [-7.724, 15.134, 22.301], [-7.722, 15.133, 20.564], [-6.273, 14.3, 20.082], [-1.924, 6.681, 16.67], [-4.343, 4.171, 16.675], [-0.964, 3.328, 16.755], [-6.762, 1.692, 16.724], [-3.345, 0.846, 16.73], [0.004, 0.016, 16.752], [-5.789, -1.702, 16.727], [-5.309, 7.529, 16.676], [-7.719, 5.011, 16.754], [-2.351, 4.678, 15.05], [-4.838, 2.131, 15.049], [-1.393, 1.408, 15.05], [-7.138, -0.254, 15.051], [-3.928, -1.043, 15.051], [-3.354, 8.149, 15.05], [-6.287, -3.669, 15.057], [-5.855, 5.552, 15.055], [-8.235, 3.1, 15.056], [-1.924, 6.683, 13.438], [-4.339, 4.172, 13.441], [-0.958, 3.333, 13.363], [-6.772, 1.695, 13.394], [-3.341, 0.844, 13.386], [0.004, 0.013, 13.365], [-5.791, -1.703, 13.393], [-5.304, 7.52, 13.44], [-7.72, 5.01, 13.373], [-7.712, -2.226, 10.36], [-2.892, 2.783, 10.36], [-6.748, -5.565, 10.36], [-5.302, 0.278, 10.36], [-1.928, -0.556, 10.36], [-8.676, 1.113, 10.36], [-4.338, -3.061, 10.36], [-3.856, 6.122, 10.36], [-6.266, 3.618, 10.36], [-2.41, 4.731, 8.709], [-4.82, 2.226, 8.709], [-1.446, 1.391, 8.709], [-7.23, -0.278, 8.709], [-3.856, -1.113, 8.709], [-3.374, 8.07, 8.709], [-6.266, -3.618, 8.709], [-5.784, 5.565, 8.709], [-8.194, 3.061, 8.709], [-7.712, -2.226, 7.043], [-2.892, 2.783, 7.043], [-6.748, -5.565, 7.043], [-5.302, 0.278, 7.043], [-1.928, -0.556, 7.043], [-8.676, 1.113, 7.043], [-4.338, -3.061, 7.043], [-3.856, 6.122, 7.043], [-6.266, 3.618, 7.043]]}}], "notes_on_the_results": {"notes": ["the contact's top layer has distorted, by up to 0.10 Å, as in a charge density wave that fits this cell or by the sheet's pull, while the slab's bottom was held flat, so the barriers and the step in the vacuum level include any change that this makes in the contact", "in the slab's own method the sheet's valence edge lies at −0.02 eV from the Fermi level, so with 0.1 eV of smearing holes enter that band and hold the Fermi level there; the hole barrier uses HSE06's edge with its spin–orbit shift, which lies at −0.33 eV from that one"]}, "run_times": ["starting structure from the learned potential PET-MAD (145 atoms): 55 s on 16 vCPUs (AMD EPYC).", "r²SCAN+rVV10 relaxation in our DFT code (145 atoms): 1,374 s on 60 vCPUs (AMD EPYC).", "r²SCAN+rVV10 single point in our DFT code (145 atoms): 322 s on 60 vCPUs (AMD EPYC).", "r²SCAN+rVV10 single points on the whole and its two parts in our DFT code (145 atoms): 150 s on 60 vCPUs (AMD EPYC)."]}